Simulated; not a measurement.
{"formula": "VMoCo6", "space_group": "P-6m2", "property": "magnetocrystalline anisotropy and orbital moments", "method": {"name": "r²SCAN with spin–orbit coupling, in the projected form, by second variation, summed by tetrahedra, without the spins' canting", "program": "dft", "known_error": "On 20 ferromagnetic metals in our tests, given their measured structures and orders, it had the measured easy direction for 16 and the anisotropy constant within a factor of two for 10, but another order can reverse its sign. r²SCAN has no unique form for spins that can tilt. On 60 random magnets with small cells, in the DFT code but with smearing, older PAW data and coarser k-meshes, the spin–orbit part in its multicollinear form, which we trust less, differed from the projected form's by a median of 21%, and had the other sign for 6."}, "notes": ["The anisotropy is for 0 K, and includes the dipolar energy. We haven't tested the orbital moments against measurements.", "The remaining notes are on the crystal's structure and ground state.", "r²SCAN puts the magnetic metals Cr, Fe and Co too low in energy beside many of their compounds, so one that has been made can seem unstable, most of all where that element is among its competing phases.", "r²SCAN can give a metal moments that are too large, or that the real one lacks, and can choose the wrong order."], "structure": {"cell": {"a": 5.024, "c": 4.037}, "sites": [["V", "1a", 0, 0, 0], ["Mo", "1d", "1/3", "2/3", 0.5], ["Co", "3j", 0.5047, 0.4953, 0], ["Co", "3k", 0.8306, 0.1694, 0.5]], "relaxed_in": "r²SCAN", "starting_structure": "a guess, made by putting other elements into a structure that a learned potential had relaxed, and scaling its cell"}, "values": {"anisotropy_constant_MJ_per_m3": -0.55, "anisotropy_energy_meV_per_magnetic_atom": -0.043, "easy_plane_at_right_angles_to": "c", "direction_is_clear_of_the_k_point_error": true, "field_that_turns_it_out_of_the_plane_T": 3.5, "spin_magnetisation_T": 0.39, "orbital_moments_μB": {"spins along c": {"V": -0.014, "Co1": 0.029, "Co2": 0.03}, "spins along a": {"V": -0.012, "Co1": 0.024, "Co2": 0.033}}}, "ground_state": {"method": "r²SCAN", "program": "dft", "energy_above_hull_meV_per_atom": 92, "magnetic_order": "ferrimagnetic"}, "notes_on_the_results": {"notes": ["In the calculated order, spins are parallel out to 2.47 Å, and opposed in all of the Co2–V pairs at 2.50 Å and in all of the Co1–V pairs at 2.51 Å. An element's sites are numbered as they come in the structure. The real crystal's pattern can be another.", "Spin–orbit coupling is added to the collinear state by second variation. In r²SCAN the spin moments within atomic spheres are V −1.01, Mo −0.39, Co1 0.80, Co2 0.91 μB. The magnetic atoms are taken to be those of V, Co1 and Co2.", "The spins lie in the plane at right angles to c. Along c they cost 0.043 meV per magnetic atom more, so K = −0.55 MJ/m³, to within about 0.03 from the k-points and how they are summed.", "In meV per magnetic atom, the energy along a less that along c is made of −0.045 from spin–orbit coupling in second variation with smearing, +0.002 from removing the smearing and +0.001 from the dipolar fields between the atoms (without a sample's shape). Half the change in each element's spin–orbit energy is V −0.001, Mo −0.012, Co −0.031. That splits what two elements cause together equally between them, and would add up to the first part if second order were exact.", "Orbital moments are means over a site's atoms, projected on orthogonalised (Löwdin) atomic orbitals, in second variation, and positive where parallel to the atom's spin.", "As a magnet it has no easy axis, and so no magnetic hardness.", "The dipolar part is summed over the spin density of the run without spin–orbit coupling. It leaves out each atom's field on itself, taking an atom to be all the points that lie nearest to it.", "In its projected form, r²SCAN sees the spin density only along the direction that is being tested, so a tilt of the spins away from that direction has no exchange field. Symmetry lets the spins cant when they lie along some of these directions. The projected form leaves out the energy of that canting, which can exceed the whole anisotropy, and reverse its sign.", "The finest k-mesh has 4,608 points. The directions' energies are summed on it by tetrahedra, which have no smearing but converge more slowly with the k-mesh. The density, the spin and orbital moments and the elements' shares have a Gaussian smearing of 0.1 eV. The PAW data and the cutoff, of 561 eV, are the defaults of the DFT code."]}, "run_times": {"this_property": ["r²SCAN single point (8 atoms, 576 k-points, spin-polarised): 22 s on 4 vCPUs (Intel Xeon).", "NumPy and SciPy, dipolar sum over the spin density: 3 s on 4 vCPUs (Intel Xeon).", "r²SCAN single point with force-theorem magnetic anisotropy, continued from the converged state (8 atoms, 576 k-points, 4,608-point k-mesh for the non-self-consistent bands, spin-polarised): 2.8 min on 4 vCPUs (Intel Xeon).", "Together these used 13 vCPU-minutes."]}}